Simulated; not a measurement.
{"formula": "HgGeBr2", "space_group": "R3m", "property": "band gap", "method": {"name": "HSE06, without phonons or spin–orbit coupling, but for the values that name the coupling", "program": "dft", "known_error": "In our tests on 150 semiconductors to which it gave 1 to 4 eV, HSE06 missed the measured gap by 0.3 eV on average, and was up to about 1 eV too narrow in ionic ones."}, "notes": ["HSE06's band edges were sought on its k-mesh, at points where the ground state's bands lie at or near their edges, and where its own levels pointed to a narrower gap. So a place that symmetry doesn't fix is usually taken from those bands, and is only rough.", "The change that spin–orbit coupling makes to the gap is from HSE06 made self-consistent with it.", "Coordinates of k are in the reciprocal axes of the conventional cell."], "caution": "The crystal's structure or ground state is in some doubt; see the notes after the results.", "values": {"band_gap_eV": 2.01, "gap_type": "indirect", "valence_top_at": "near k = (0.37, 0.25, 0.5)", "conduction_bottom_at": "Γ", "least_direct_gap_eV": 2.67, "least_direct_gap_at": "Γ", "band_gap_with_spin_orbit_eV": 1.99, "least_direct_gap_with_spin_orbit_eV": 2.63}, "structure": {"cell": {"a": 3.91, "c": 27.828}, "sites": [["Hg", "3a", 0, 0, 0], ["Ge", "3a", 0, 0, 0.1669], ["Br", "3a", 0, 0, 0.5598], ["Br", "3a", 0, 0, 0.774]], "relaxed_in": "r²SCAN+rVV10", "starting_structure": "a calculated one from the Alexandria database"}, "ground_state": {"method": "r²SCAN+rVV10", "program": "dft", "energy_above_hull_meV_per_atom": 122, "band_gap_eV": 1.79, "band_gap_with_spin_orbit_eV": 1.77, "magnetic_order": "none"}, "notes_on_the_results": {"notes": ["The remaining notes are on the crystal's structure and ground state.", "The crystal's strongest bonds, judged by their lengths, formed layers before its relaxation, and now form a three-dimensional network."]}, "run_times": {"this_property": ["HSE06 single point with band energies, 2 runs (4 atoms): 8 s (100 k-points, bands at 3 k-points) and 10 s (49 k-points, bands at 1 k-point) on 16 vCPUs.", "HSE06+SOC single point with band energies (4 atoms, 49 k-points, bands at 1 k-point): 19 s on 16 vCPUs (AMD EPYC).", "Together these used 9.9 vCPU-minutes."]}}